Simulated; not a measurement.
{"formula": "ScInO2Cl2", "space_group": "Pmm2", "property": "electric field gradients and quadrupole couplings", "method": {"name": "r²SCAN+rVV10", "program": "dft", "known_error": "In our tests on 74 crystals, 83 quadrupole couplings of various elements lay typically 10% from the measured ones, and within 25% four times in five, though small ones can be far off."}, "notes": ["The gradients are for atoms at rest. Vzz is the tensor's principal value of largest size. A coupling is the size of eQVzz/h, for the isotope's tabulated quadrupole moment Q (Stone, IAEA, INDC(NDS)-0833, 2021). A site's number counts its element's sites in the structure's order.", "Spin–orbit coupling is left out, which can move the gradients at and beside In. In our tests it moved some heavy elements' by next to nothing, and Bi's in Bi₂Se₃ by over half.", "The remaining notes are on the crystal's structure and ground state.", "The gap in r²SCAN+rVV10 is typically 20 to 30% too narrow, by our tests."], "caution": "Some of these results are doubtful; see the notes after them.", "values": {"sites": {"Sc": {"Vzz_1e21_V_per_m2": -2.91, "asymmetry": 0.91, "isotope": "45Sc", "quadrupole_coupling_size_MHz": 15.5, "highest_NQR_line_MHz": 3.02}, "In": {"Vzz_1e21_V_per_m2": -6.14, "asymmetry": 0.58, "isotope": "115In", "quadrupole_coupling_size_MHz": 115, "highest_NQR_line_MHz": 18.6}, "O1": {"Vzz_1e21_V_per_m2": 1.78, "asymmetry": 0.72, "isotope": "17O", "quadrupole_coupling_size_MHz": 1.1, "highest_NQR_line_MHz": 0.306}, "O2": {"Vzz_1e21_V_per_m2": 3.41, "asymmetry": 0.7, "isotope": "17O", "quadrupole_coupling_size_MHz": 2.11, "highest_NQR_line_MHz": 0.587}, "Cl1": {"Vzz_1e21_V_per_m2": -11.0, "asymmetry": 0.28, "Vzz_axis": "along b", "isotope": "35Cl", "quadrupole_coupling_size_MHz": 21.7, "highest_NQR_line_MHz": 11.0}, "Cl2": {"Vzz_1e21_V_per_m2": -3.46, "asymmetry": 0.58, "Vzz_axis": "along b", "isotope": "35Cl", "quadrupole_coupling_size_MHz": 6.84, "highest_NQR_line_MHz": 3.6}}}, "structure": {"cell": {"a": 3.508, "b": 3.999, "c": 8.078}, "sites": [["Sc", "1a", 0, 0, 0], ["In", "1d", 0.5, 0.5, 0.2425], ["O", "1b", 0, 0.5, 0.0706], ["O", "1c", 0.5, 0, 0.1567], ["Cl", "1b", 0, 0.5, 0.4644], ["Cl", "1c", 0.5, 0, 0.777]], "relaxed_in": "r²SCAN+rVV10", "starting_structure": "a calculated one from the Open Quantum Materials Database"}, "ground_state": {"method": "r²SCAN+rVV10", "program": "dft", "energy_above_hull_meV_per_atom": 52, "magnetic_order": "none"}, "notes_on_the_results": {"notes": ["By Löwdin's projections, Cl1's p orbital along the axis of Vzz holds 1.92 electrons, and the two across it 1.72 each on average; Cl2's p orbital along the axis of Vzz holds 1.88 electrons, and the two across it 1.80 each on average. These counts move charge from anions to cations, so they compare only between sites with like neighbours, and to about 0.03 electron. In our tests an imbalance of under 0.2 electron followed the gradient poorly.", "Where the asymmetry is near 1, Vzz's sign and axis say little."]}, "run_times": {"this_property": ["r²SCAN+rVV10 single point with electric field gradients (6 atoms, 336 k-points): 24 s on 4 vCPUs (Intel Xeon).", "r²SCAN+rVV10 single point (6 atoms, 336 k-points): 28 s on 4 vCPUs (Intel Xeon).", "Together these used 3.5 vCPU-minutes."]}}